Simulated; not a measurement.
{"formula": "Li4Ti3V3Sb2O16", "space_group": "P1", "property": "Mössbauer parameters", "of": {"nucleus": "121Sb"}, "method": {"name": "r²SCAN", "program": "dft", "known_error": "In our tests its isomer shifts missed 16 measured ones by 0.5 mm/s on average, and its quadrupole couplings missed 83 measured ones of various elements, three of them Sb's, by 10% in the median."}, "notes": ["The parameters are for atoms at rest. Velocities are for the γ ray of 37.13 keV. They are calculated without the U, on the structure and in the magnetic order that r²SCAN+U gave. The coupling is eQVzz, for the ground level's tabulated quadrupole moment Q of −543 mb (Stone, IAEA, INDC(NDS)-0833, 2021). A site's number counts its element's sites in the structure's order.", "The hyperfine field rests on the calculated magnetic order, leaves out its orbital and dipolar parts, and isn't given as a value. At Sb in Pd₂MnSb it was 15% too large (Phys. Rev. C 13, OSTI 7362589).", "The isomer shift is against InSb, from the density at the nucleus by a straight line that is fitted to the measured shifts of 16 sites. In our tests that line put InSb itself at +0.47 mm/s, and not at zero. How well it ranks similar crystals hasn't been tested.", "Spin–orbit coupling is left out, which can move the gradients at and beside Sb. In our tests it moved some heavy elements' by next to nothing, and Bi's in Bi₂Se₃ by over half.", "The gradients are those of the magnetic state, whose order, uneven filling of the orbitals or slight distortion can give a site a gradient or an asymmetry that the structure's symmetry forbids.", "The remaining notes are on the crystal's structure and ground state.", "In our tests on oxides, the gap in r²SCAN with a U missed measured ones by 0.5 eV on average, and was about as often too wide as too narrow.", "r²SCAN+U can choose the wrong magnetic order, or give one to a crystal that really has none."], "caution": "The crystal's structure or ground state is in some doubt; see the notes after the results.", "structure": {"cell": {"a": 5.896, "b": 5.918, "c": 10.588, "alpha": 90.4, "beta": 90.09, "gamma": 119.77}, "sites": [["Li", "1a", 0, 0, 0], ["Li", "1a", 0.0042, 0.0059, 0.4972], ["Li", "1a", 0.3368, 0.6662, 0.3882], ["Li", "1a", 0.6743, 0.3388, 0.8904], ["Ti", "1a", 0.1744, 0.8278, 0.7279], ["Ti", "1a", 0.6599, 0.8269, 0.7284], ["Ti", "1a", 0.8334, 0.6626, 0.2309], ["V", "1a", 0.1767, 0.3466, 0.7203], ["V", "1a", 0.3493, 0.1793, 0.2183], ["V", "1a", 0.8168, 0.1711, 0.2247], ["Sb", "1a", 0.3333, 0.6632, 0.0251], ["Sb", "1a", 0.6699, 0.3336, 0.5241], ["O", "1a", 0.0006, 0.9946, 0.817], ["O", "1a", 0.019, 0.5182, 0.8157], ["O", "1a", 0.153, 0.3102, 0.1169], ["O", "1a", 0.1663, 0.8498, 0.1135], ["O", "1a", 0.317, 0.1598, 0.6131], ["O", "1a", 0.3479, 0.6892, 0.6184], ["O", "1a", 0.4953, 0.9839, 0.8203], ["O", "1a", 0.5061, 0.5175, 0.816], ["O", "1a", 0.5182, 0.5016, 0.317], ["O", "1a", 0.5278, 0.0183, 0.3153], ["O", "1a", 0.6886, 0.3523, 0.1157], ["O", "1a", 0.6913, 0.8494, 0.1111], ["O", "1a", 0.8486, 0.1602, 0.6133], ["O", "1a", 0.8495, 0.6932, 0.6104], ["O", "1a", 0.9861, 0.4958, 0.319], ["O", "1a", 0.999, 0.0019, 0.3154]], "relaxed_in": "r²SCAN+U (U = 1.4 eV on Ti and 1 eV on V)", "starting_structure": "a calculated one from the Materials Project"}, "values": {"sites": {"Sb1": {"isomer_shift_mm_per_s": -7.1, "quadrupole_coupling_mm_per_s": 7.29, "Vzz_1e21_V_per_m2": -16.6, "asymmetry": 0.05, "Vzz_axis": "at 55° to its shortest bond (to O)", "contact_hyperfine_field_T": null}, "Sb2": {"isomer_shift_mm_per_s": -6.96, "quadrupole_coupling_mm_per_s": 6.88, "Vzz_1e21_V_per_m2": -15.7, "asymmetry": 0.26, "Vzz_axis": "along c", "contact_hyperfine_field_T": null}}, "mean_isomer_shift_mm_per_s": -7.03}, "ground_state": {"method": "r²SCAN+U", "program": "dft", "energy_above_hull_meV_per_atom": 65, "magnetic_order": "antiferromagnetic"}, "notes_on_the_results": {"notes": ["At Sb1 the calculation gives a contact hyperfine field of size 8.0 T.", "At Sb2 the calculation gives a contact hyperfine field of size 16.6 T.", "By Löwdin's projections, Sb1's valence shell holds 1.77 s and 1.73 p electrons, of which the p orbital along the axis of Vzz holds 0.68 electrons, and the two across it 0.53 each on average; Sb2's valence shell holds 1.76 s and 1.73 p electrons, of which the p orbital along the axis of Vzz holds 0.68 electrons, and the two across it 0.53 each on average. These counts move charge from anions to cations, so they compare only between sites with like neighbours, and to about 0.03 electron. In our tests an imbalance of under 0.2 electron followed the gradient poorly. In a few test crystals an s electron was worth about −19 mm/s of shift, and a p electron +1.", "The remaining notes are on the crystal's structure and ground state.", "The electrons with a U may settle in several states, and this is the lowest that a search found in this cell."]}, "run_times": {"this_property": ["r²SCAN single point, 3 runs (56 atoms, spin-polarised): from 49 s (16 k-points) to 5.0 min (60 k-points) on 16 vCPUs, summing to 8.8 min.", "r²SCAN single point with electric field gradients (56 atoms, 60 k-points, spin-polarised): 5.4 min on 16 vCPUs (Intel Xeon).", "Together these used 3.8 vCPU-hours."]}}